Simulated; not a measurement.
{"material": "amorphous Si₇₅B₂₅ oxynitride with 51% N", "nominal_atomic_percent": {"B": 10.02, "N": 30.55, "O": 29.35, "Si": 30.07}, "how_its_cells_were_made": "The learned potential PET-MAD-S 1.6 cooled 6 melts of about 99 atoms (starting temperature 3700 to 4400 K) at 100 to 120 K/ps, with its pressure corrected to DFT's, to 45% of their starting temperature, and then to 300 K in a few ps. VASP, in r²SCAN+rVV10 without spin, then relaxed each glass's atoms and volume at 0 K. Springs kept the hot anions from pairing. So fast a quench leaves more disorder than a real glass has, and the composition may really crystallise or unmix.", "caution": "Some of these results are doubtful; see the notes after them.", "cell": "Number 6 of 6. One cell's values scatter about the glass's.", "atoms_in_the_cell": {"B": 11, "N": 31, "O": 30, "Si": 30}, "structure": {"method": "A learned potential's quench, last relaxed in r²SCAN+rVV10 by our DFT code.", "cubic_cell_side_angstrom": 10.669, "positions_angstrom": {"B": [[6.08, 3.26, 9.66], [1.86, 3.12, 4.16], [6.22, 9.17, 10.4], [6.12, 0.9, 9.29], [3.68, 3.43, 10.29], [8.0, 7.33, 9.6], [0.72, 0.84, 7.51], [2.28, 10.03, 8.51], [6.27, 10.13, 6.37], [2.6, 2.79, 7.96], [7.19, 5.34, 1.8]], "N": [[0.28, 4.4, 9.84], [10.01, 5.86, 7.7], [0.97, 1.98, 3.99], [0.95, 10.57, 8.7], [10.61, 0.48, 6.27], [9.42, 3.15, 7.93], [5.59, 8.84, 6.45], [1.27, 2.25, 7.96], [3.25, 3.8, 8.86], [9.35, 7.13, 10.1], [3.1, 10.39, 7.36], [7.58, 1.48, 1.52], [1.09, 9.83, 3.63], [3.05, 9.32, 2.26], [7.08, 4.09, 1.55], [6.3, 6.4, 5.05], [6.79, 2.22, 8.95], [5.51, 0.73, 6.25], [2.79, 7.87, 6.97], [7.93, 1.83, 6.23], [9.44, 10.02, 0.21], [7.67, 9.87, 6.2], [7.49, 4.4, 7.05], [9.29, 0.45, 4.08], [7.0, 6.59, 2.3], [5.76, 3.45, 5.07], [1.34, 6.89, 9.49], [0.82, 8.4, 1.0], [5.06, 2.94, 10.63], [5.24, 5.24, 7.27], [6.71, 10.54, 10.07]], "O": [[7.12, 8.16, 10.22], [2.64, 7.35, 4.35], [3.56, 9.65, 4.95], [3.29, 7.11, 0.8], [5.05, 8.93, 0.36], [6.48, 4.57, 9.6], [3.51, 2.35, 7.0], [2.61, 5.36, 6.58], [9.22, 7.95, 2.1], [9.06, 2.97, 3.38], [3.19, 3.17, 4.31], [2.66, 3.52, 0.55], [1.06, 4.25, 3.88], [4.84, 0.77, 8.85], [5.03, 2.57, 2.57], [4.88, 7.74, 2.87], [3.8, 6.44, 8.92], [1.18, 0.33, 0.87], [6.85, 1.32, 3.94], [10.22, 1.75, 10.0], [7.28, 8.55, 4.02], [1.19, 5.69, 1.26], [9.54, 5.05, 5.47], [4.72, 5.14, 3.26], [8.58, 7.48, 6.01], [0.25, 3.27, 1.61], [2.81, 9.04, 9.34], [7.27, 9.51, 1.72], [7.47, 6.69, 8.5], [0.59, 7.1, 5.64]], "Si": [[3.68, 5.16, 7.89], [7.86, 0.0, 0.69], [7.83, 2.66, 7.67], [7.11, 8.16, 5.61], [10.54, 6.05, 9.28], [4.24, 0.97, 7.34], [4.64, 3.59, 3.75], [1.71, 7.03, 0.53], [1.15, 4.2, 0.65], [2.66, 7.57, 8.67], [0.03, 2.93, 8.99], [7.7, 8.17, 2.54], [10.65, 3.17, 3.2], [4.15, 8.28, 1.53], [1.45, 9.75, 1.88], [5.68, 6.45, 3.46], [9.82, 8.36, 0.64], [6.61, 5.38, 8.24], [9.85, 6.56, 6.12], [0.14, 0.26, 10.25], [2.6, 8.97, 3.88], [6.16, 4.91, 5.87], [8.26, 1.52, 3.17], [6.17, 2.71, 1.41], [0.32, 0.48, 4.48], [8.85, 0.38, 5.8], [9.25, 4.52, 6.99], [6.43, 1.88, 5.38], [3.86, 9.1, 6.44], [2.17, 6.79, 5.82]]}}, "density": {"method": "The volume that VASP's r²SCAN+rVV10 gave after the learned potential's quench.", "known_error": "It was 4% from the measured density (root mean square) in 45 oxide glasses and dense films.", "g_per_cm3": 2.56}, "thermal_conductivity": {"method": "Calculated by the harmonic theory of Allen and Feldman, in r²SCAN+rVV10 without spin, by our plane-wave PAW DFT code. That relaxed the cell's atoms again at its volume, to 0.003 eV/Å, and found its force constants by perturbation theory, at 500 eV and Γ. They were interpolated to 4×4×4 wavevectors, with the long-ranged forces of the Born charges. A mode's diffusivity sums its couplings to the others by the heat flux, and we gave that sum's delta function a Gaussian's standard deviation of 1.8 meV, which is four spacings of the lower half of the modes. The modes have Bose–Einstein statistics, and the structure is frozen at every temperature. Anharmonicity, the long free paths of sound waves, any electrons' heat and a film's interfaces are left out.", "known_error": "It usually reads low, and it failed its check on films. For about 55 bulk oxide glasses at room temperature, it gave a median 0.8 of the measured value, and 0.65 to 1.1 for eight in ten. About a quarter of those were measured as diffusivities, which we multiplied by our own heat capacities. For 19 oxide and nitride films the median was 0.8 too, but that range was 0.5 to 1.6, and it predicted the changes between one laboratory's films no better than assuming none. In–Zn and In–Ga–Zn oxides read 0.45 to 0.75, and no oxide of Hf or Zr could be checked. Other temperatures are nearly unchecked, and the cold values can be much lower still, as Si₃N₄'s was at 100 K.", "at_300_k_w_per_m_k": 1.05, "along_x_y_and_z_at_300_k_w_per_m_k": [1.19, 1.03, 0.948], "by_temperature_w_per_m_k": {"100 K": 0.42, "150 K": 0.648, "200 K": 0.821, "250 K": 0.953, "300 K": 1.05, "400 K": 1.2, "500 K": 1.29, "600 K": 1.35}}, "dielectric_response": {"method": "Perturbation theory in r²SCAN+rVV10 by our DFT code, on a shifted 2×2×2 mesh, with the ions' part from the harmonic modes at Γ. One soft mode can dominate that part in a cell.", "known_error": "These weren't themselves checked against measurements. In 356 oxide cells both constants were a median 2% above those of a method in VASP, whose static constant erred by about 25% against measured oxides. That one was 1.6 to 1.8 times too high for five of nine films with much La or Zr, and only 0.4 to 0.6 of the four highest measured constants, those of Nb₂O₅, SrTa₂O₆, LaLuO₃ and a bismuth borate.", "electronic_dielectric_constant": 3.05, "static_dielectric_constant": 5.71, "mean_born_charges_e": {"B": 2.13, "N": -2.17, "O": -1.78, "Si": 3.24}}, "notes_on_the_results": {"caution": ["In this cell, as last relaxed in r²SCAN+rVV10 by our DFT code, boron has only two neighbours within 2 Å at 1 of 11 sites. The learned potential's fast quench often leaves such atoms, which a real glass needn't have. In r²SCAN+rVV10, cells with them typically have a harmonic mode at 1,800 to 2,100 cm⁻¹, which cells without them lack."]}, "run_times": ["r²SCAN+rVV10 relaxation, perturbation theory with a field and Allen–Feldman sums in our DFT code (102 atoms): 347 s on 16 vCPUs (AMD EPYC)."]}